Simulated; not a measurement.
{"formula": "Ti5In2C3", "space_group": "R-3m", "property": "Bader charges", "method": {"name": "r²SCAN, with Bader's analysis of the density", "program": "our DFT code", "known_error": "In our tests on over 100 crystals, our DFT code's and VASP's mean charges of an element differed by 0.01 e in the median, and by about 0.3 e at most, in perchlorates, where our DFT code's match a calculation with all the electrons."}, "notes": ["Sites are numbered by element in the order of the structure's list, and are given only where an element's atoms differ by 0.05 e or more.", "A Bader charge is not an oxidation state: in a salt it's usually smaller, and in an alloy it also counts how the atoms share the space.", "Our own script averages the atoms' charges, and gives any maximum of the density on a bond between two like atoms of a non-metal or metalloid to those atoms.", "Electrons between the atoms, as in an electride, count as an atom's unless the density has a maximum there."], "structure": {"cell": {"a": 3.123, "c": 49.832}, "sites": [["Ti", "3a", 0, 0, 0], ["Ti", "6c", 0, 0, 0.189], ["Ti", "6c", 0, 0, 0.2867], ["In", "6c", 0, 0, 0.0957], ["C", "3b", 0, 0, 0.5], ["C", "6c", 0, 0, 0.3593]], "relaxed_in": "r²SCAN", "starting_structure": "a calculated one, made by putting other elements into a structure from the Materials Project or the Crystallography Open Database and relaxing it with the learned potential PET-OMat"}, "values": {"mean_charges_e": {"Ti": 1.55, "In": -0.82, "C": -2.04}, "charges_of_unlike_sites_e": {"Ti1": 1.74, "Ti2": 1.48, "Ti3": 1.52, "C1": -2.13, "C2": -1.99}, "mean_basin_volumes_Å3": {"Ti": 9.7, "In": 25.8, "C": 13.4}}, "ground_state": {"method": "r²SCAN", "program": "our DFT code", "energy_above_hull_meV_per_atom": 1, "magnetic_order": "none"}, "run_times": {"this_property": ["Our DFT code, r²SCAN single point with Bader charges (10 atoms, 625 k-points): 23 s on 4 vCPUs (AMD EPYC)."]}}